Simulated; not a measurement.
{"formula": "BaPdBi3", "space_group": "Pmn2_1", "property": "electric field gradients and quadrupole couplings", "method": {"name": "r²SCAN+rVV10", "program": "our DFT code", "known_error": "In our tests on 74 crystals, 83 quadrupole couplings of various elements lay typically 10% from the measured ones, and within 25% four times in five, though small ones can be far off."}, "notes": ["The gradients are for atoms at rest. Vzz is the tensor's principal value of largest size. A coupling is the size of eQVzz/h, for the isotope's tabulated quadrupole moment Q (Stone, IAEA, INDC(NDS)-0833, 2021, and for Bi arXiv:2503.19488). A site's number counts its element's sites in the structure's order. The gradients are calculated with harder PAW data than usual, which can change the gradients at elements other than Bi by about a tenth.", "Spin–orbit coupling is left out, which can move the gradients at and beside Bi. In our tests it moved some heavy elements' by next to nothing, and Bi's in Bi₂Se₃ by over half.", "The gradient at Pd is what is left of large parts that cancel. In our repeats of gradients over 0.3 × 10²¹ V/m² that passed our other checks, our DFT code's and VASP's sizes differed by over a quarter at 3 of 36 sites of Pd and 12 of 55 of Pt."], "caution": "Some of these results are doubtful; see the notes after them.", "structure": {"cell": {"a": 7.095, "b": 6.495, "c": 6.658}, "sites": [["Ba", "2a", 0, 0.1582, 0], ["Pd", "2a", 0, 0.6108, 0.2592], ["Bi", "2a", 0, 0.9006, 0.5523], ["Bi", "4b", 0.2387, 0.3273, 0.4572]], "relaxed_in": "r²SCAN+rVV10", "starting_structure": "a calculated one from the Alexandria database"}, "values": {"sites": {"Ba": {"Vzz_1e21_V_per_m2": 4.95, "asymmetry": 0.83, "isotope": "137Ba", "quadrupole_coupling_size_MHz": 28.3, "highest_NQR_line_MHz": 15.7}, "Pd": {"Vzz_1e21_V_per_m2": -2.22, "asymmetry": 0.13, "isotope": "105Pd", "quadrupole_coupling_size_MHz": 35.4, "highest_NQR_line_MHz": 10.6}, "Bi1": {"Vzz_1e21_V_per_m2": 80.4, "asymmetry": 0.2, "Vzz_axis": "at 72° to its shortest bond (to Pd)", "isotope": "209Bi", "quadrupole_coupling_size_MHz": 820, "highest_NQR_line_MHz": 136}, "Bi2": {"Vzz_1e21_V_per_m2": 37.3, "asymmetry": 0.63, "Vzz_axis": "at 76° to its shortest bond (to Pd)", "isotope": "209Bi", "quadrupole_coupling_size_MHz": 380, "highest_NQR_line_MHz": 61.3}}}, "ground_state": {"method": "r²SCAN+rVV10", "program": "our DFT code", "energy_above_hull_meV_per_atom": 64, "magnetic_order": "none"}, "notes_on_the_results": {"notes": ["By Löwdin's projections, Bi1's p orbital along the axis of Vzz holds 0.88 electrons, and the two across it 1.20 each on average; Bi2's p orbital along the axis of Vzz holds 0.98 electrons, and the two across it 1.12 each on average. These counts move charge from anions to cations, so they compare only between sites with like neighbours, and to about 0.03 electron. In our tests such counts followed large changes of a gradient, but not always those of about 10%.", "At Ba and Pd, a coarser mesh of k-points may change the gradient by up to a quarter, or by 0.04 × 10²¹ V/m² where it is small.", "Where the asymmetry is near 1, Vzz's sign and axis say little."]}, "run_times": {"this_property": ["Our DFT code, r²SCAN+rVV10 single point with electric field gradients, 2 runs (10 atoms, 800 eV cutoff): 1.9 min (588 k-points) and 2.9 min (1,296 k-points) on 16 vCPUs (AMD EPYC).", "Our DFT code, r²SCAN+rVV10 single point (10 atoms, 300 k-points): 26 s on 16 vCPUs (AMD EPYC).", "Together these used 83 vCPU-minutes."]}}